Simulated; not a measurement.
{"formula": "AmB2O4Cl", "space_group": "P-1", "property": "relaxed structure and formation energy", "method": {"name": "r²SCAN", "program": "dft", "known_error": "On compounds of Pa to Cm in our tests, with or without rVV10, it missed over 50 measured formation enthalpies by 0.07 to 0.08 eV per atom and 147 volumes by 2.2% on average."}, "notes": ["DFT took every step of the relaxation. No distortion of lower symmetry was looked for, except any that an order of spins or orbitals brings, so the crystal may be unstable against one.", "The values with spin–orbit coupling rest on a further run, with no atom moved and the spins started along c. All the others leave it out. With Pa to Cm we haven't tested the coupling's effect on the formation energy against measurement, and it can differ much between functionals and between programs.", "The hull is built from a list of measured and predicted phases of these elements, in the same method. Most of those were relaxed by a learned potential and then loosely by DFT, which in a few left the potential's cell as it was.", "In our tests the cohesive energies of Th to Cm missed by up to 1 eV per atom.", "The density takes Am's mass number as 243.", "A label such as B1 counts that element's sites, in the structure's order.", "Our list of phases has no other structure of this formula, so none was compared.", "Nearly all the compounds of Am from which the hull is built are copies of like elements' compounds, so a missing competing phase is likelier than usual.", "A partly filled 5f shell has several states in r²SCAN, and a calculation can end in one that is up to 0.1 eV per atom above the lowest, with another gap and another ranking of the magnetic orders. In our tests against measurement, r²SCAN bound trivalent americium too weakly, by about 0.8 eV for each Am atom, and tetravalent by 0.4. So it can make americium divalent where it really isn't.", "The moments on americium are the spins alone, without the orbital moment. In trivalent americium, the usual kind, the orbital moment cancels the spin, so americium may really have no moment.", "Americium has no stable isotope, so this crystal is radioactive.", "With spin–orbit coupling a gap in r²SCAN is usually too narrow, so it needn't be nearer the real one than the gap without.", "r²SCAN can choose the wrong magnetic order, or give one to a crystal that really has none."], "caution": "Some of these results are doubtful; see the notes after them.", "structure": {"cell": {"a": 4.189, "b": 6.533, "c": 8.037, "alpha": 82.52, "beta": 87.98, "gamma": 71.72}, "sites": [["Am", "2i", 0.2108, 0.0369, 0.2204], ["B", "2i", 0.1733, 0.3457, 0.8515], ["B", "2i", 0.431, 0.4388, 0.1967], ["O", "2i", 0.093, 0.4646, 0.1737], ["O", "2i", 0.169, 0.1473, 0.9185], ["O", "2i", 0.369, 0.7648, 0.7843], ["O", "2i", 0.4886, 0.3697, 0.8163], ["Cl", "2i", 0.1366, 0.2037, 0.5422]], "relaxed_in": "r²SCAN", "before_relaxation": {"source": "a guess, made by putting other elements into another crystal's structure, with its cell estimated from like compounds, by learned potentials and a fit to DFT's volumes", "space_group": "P-1", "cell": {"a": 4.198, "b": 6.529, "c": 8.05, "alpha": 82.23, "beta": 88.99, "gamma": 72.1}, "sites": [["Am", "2i", 0.2008, 0.0387, 0.2208], ["B", "2i", 0.1724, 0.3446, 0.8492], ["B", "2i", 0.4303, 0.4416, 0.1971], ["O", "2i", 0.0914, 0.4668, 0.181], ["O", "2i", 0.1634, 0.1499, 0.922], ["O", "2i", 0.3718, 0.7611, 0.7896], ["O", "2i", 0.4867, 0.3676, 0.8125], ["Cl", "2i", 0.1454, 0.1952, 0.5447]]}}, "values": {"formation_energy_eV_per_atom": -2.726, "energy_above_hull_meV_per_atom": 16, "cohesive_energy_eV_per_atom": 6.14, "band_gap_eV": 0.65, "gap_is_direct": false, "least_direct_gap_eV": 0.66, "density_g_per_cm3": 5.84, "volume_Å3_per_atom": 12.94, "magnetic_order": "ferromagnetic", "kind_of_order_is_decided_in_this_method": false, "net_moment_μB_per_formula_unit": 6.0, "formation_energy_with_spin_orbit_eV_per_atom": -2.743, "band_gap_with_spin_orbit_eV": 0.5, "dimensions_of_bonding": 3, "is_polar": false, "nearest_neighbours_Å": {"B–O": 1.32, "Am–O": 2.37, "B–Cl": 2.79}, "neighbours": {"Am": "7 O at 2.37 to 2.76 Å and 3 Cl (1 at 2.90, 1 at 2.95 and 1 at 3.24 Å)", "B1": "3 O (1 at 1.34, 1 at 1.38 and 1 at 1.39 Å) and 1 Cl at 2.79 Å", "B2": "3 O (1 at 1.32, 1 at 1.38 and 1 at 1.39 Å)", "O1 and O4": "2 B at 1.38 to 1.39 Å (127 to 129° apart) and 1 Am at 2.61 to 2.66 Å", "O2": "1 B at 1.34 Å and 3 Am (1 at 2.44, 1 at 2.63 and 1 at 2.76 Å)", "O3": "1 B at 1.32 Å and 2 Am at 2.37 and 2.49 Å", "Cl": "1 B at 2.79 Å and 3 Am (1 at 2.90, 1 at 2.95 and 1 at 3.24 Å)"}, "shortest_distances_of_other_pairs_Å": {"Am–B": 3.03}, "lowest_mixture_of_other_formulas": [{"formula": "AmB3O6", "space_group": "Pnma", "share_of_atoms": 0.833, "formation_energy_eV_per_atom": -2.826, "structure_is_by_analogy": true}, {"formula": "AmCl3", "space_group": "P6_3/m", "share_of_atoms": 0.167, "formation_energy_eV_per_atom": -2.318}], "energy_above_that_mixture_meV_per_atom": 16}, "notes_on_the_results": {"notes": ["The lowest orders that were compared lie within 1 meV per magnetic atom of each other, so in this method the crystal would order only below about 10 K, if at all, unless other pairs of spins couple more strongly.", "Through its 7 O and 3 Cl, Am shares faces with 2 Am and 1 B, edges with 4 Am and 2 B, and corners with 5 B. Through its 3 O and 1 Cl, B1 shares a face with 1 Am, an edge with 1 Am, and corners with 3 Am and 2 B (B–O–B 127 to 129°). Through its 3 O, B2 shares an edge with 1 Am, and corners with 2 Am and 2 B (B–O–B 127 to 129°).", "The formation energy is relative to distorted double hcp Am (antiferromagnetic in r²SCAN, unlike the real metal), α-rhombohedral B, O₂ molecules and Cl₂ molecules.", "The relaxed crystal is itself among the listed phases, one built by analogy with a form of PrB₂O₄Cl.", "The magnetic order is undecided, since the lowest states are too close to rank with confidence.", "The band gap is indirect, from a point near k = (0.04, 0.16, −0.08) to the zone-boundary point k = (0, 0, 0.5). Both edges of the gap belong to the majority spin. The least direct gap within one spin lies at Γ. r²SCAN puts the filled 5f levels of americium too high and the empty ones too low, so the real gap may be much wider than r²SCAN's, as it was by 1.5 to 2 eV in our tests of three dioxides. Here k is in the reciprocal axes of the conventional cell.", "Spin–orbit coupling changes the gap by at most a third, and on average narrows the direct gaps by under a third of the least one, so the bands are taken not to be inverted by it."]}, "run_times": {"relaxation_and_ground_state": ["r²SCAN single point, 25 runs (spin-polarised): from 13 s (32 atoms, 36 k-points, light settings) to 92 s (16 atoms, 216 k-points) on 16 vCPUs, summing to 15 min.", "r²SCAN relaxation (16 atoms, 96 k-points, spin-polarised, 10 steps): 4.1 min on 16 vCPUs (Intel Xeon).", "r²SCAN single point with band energies, 3 runs (16 atoms, spin-polarised): from 29 s (72 k-points, bands at 21 k-points) to 1.7 min (216 k-points, bands at 323 k-points) on 16 vCPUs (Intel Xeon), summing to 3.6 min.", "r²SCAN+SOC single point with band energies, 2 runs (16 atoms, 72 k-points): 2.5 min (bands at 21 k-points) and 6.9 min (with a search for the band edges over many further k-points) on 16 vCPUs (Intel Xeon).", "Together these used 8.5 vCPU-hours."]}}